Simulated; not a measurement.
{"material": "amorphous LaYO₃ on 4H-SiC", "family": "amorphous insulators on GaN and silicon carbide", "design": {"channel": "4H-SiC", "host": "Y", "guest": "La", "share": 0.5, "nitrogen": 0}, "what": "one cell of amorphous LaYO₃", "formula": "La19Y19O57", "method": "Quenched from the melt with the learned potential PET-MAD, which also gave the vibrations, and relaxed with its cell in r²SCAN (our DFT code). The gap with vibrations is from one snapshot, so its difference from the gap at rest is noisy. A gap is at Γ. It passes over one filled level for every 20 anions, and up to as many empty ones that are spread over fewer than ten atoms. The optical permittivity is from r²SCAN in VASP.", "check_against_measurements": {"summary": "Barriers for holes were compared with 18 photoemission values from three groups, mostly of simple oxides on GaN. A change of insulator within one group's values was 0.63 eV off, against 1.03 eV for predicting no change, but among the metal oxides alone it was hardly better than predicting no change. Barriers for electrons failed the same check (1.6 eV off, no better than no change), and oxynitrides, the interface's own dipole and the other properties are unchecked.", "properties": {"barrier for holes": {"bar": "missed, with an error in a change of 0.63 eV, where 0.5 was allowed and predicting no change gives 1.03", "least_change_taken_as_resolved": "0.65 eV"}}, "failed": {"barrier for electrons": "an error in a change of 1.63 eV, against a bar of 0.50 and 1.60 for predicting no change"}}, "known_limit": "Against 12 measured cases on GaN and SiC, ten of this method's conduction edges were within about 0.8 eV, as often high as low. MgO's was about 3 eV too low, and that of an oxide of Al and Ti 1.5 eV too high. So a change in the barrier for electrons between insulators was no better than predicting none.", "caveats": ["By our own rule, a cell is partly crystallised if its cations' strongest Bragg peak is over half a perfect crystal's. Glassy ones have 0.15 to 0.4 of it, and some lie between.", "The hybrid's gaps of these glasses can miss those of real films by about 2 eV either way. Silica's is 9.9 eV against a measured 8.9 (Afanas'ev and Stesmans, 2000), and MgO's barriers on GaN are 2.3 eV for holes and 0.1 for electrons, against a measured 1.2 and 2.8 (Supardan and colleagues, 2019)."], "quench_ps": 13.8, "partly_crystallised": false, "density_g_cm3": 5.418, "optical_permittivity_zz": 3.919, "gap_ev": {"r2scan": 3.682, "hse06": 4.678, "dielectric_dependent_pbe0": 5.456, "dielectric_dependent_pbe0_with_vibrations": 5.29}, "cations": {"La": {"anions_around": 6.105, "median_bond_angstrom": 2.445}, "Y": {"anions_around": 6.0, "median_bond_angstrom": 2.29}}, "largest_force_left_ev_angstrom": 0.049, "structure_from_learned_potential": {"lattice_angstrom": [[11.723, 0.0, 0.0], [0.0, 11.723, 0.0], [0.0, 0.0, 11.723]], "sites_fractional": [["La", 0.1089, 0.2238, 0.104], ["O", 0.6166, 0.0934, 0.6409], ["La", 0.2951, 0.8796, 0.5108], ["La", 0.152, 0.4112, 0.8299], ["O", 0.8325, 0.4814, 0.2273], ["La", 0.6531, 0.2802, 0.592], ["La", 0.4346, 0.6333, 0.3705], ["O", 0.2656, 0.5741, 0.9129], ["O", 0.5272, 0.82, 0.1129], ["Y", 0.6756, 0.0908, 0.8187], ["O", 0.0588, 0.2225, 0.5947], ["O", 0.2725, 0.0965, 0.068], ["O", 0.2363, 0.3183, 0.9815], ["Y", 0.1263, 0.7271, 0.8246], ["O", 0.6662, 0.6365, 0.3837], ["La", 0.0808, 0.8366, 0.259], ["O", 0.2745, 0.821, 0.9024], ["La", 0.6778, 0.8173, 0.2636], ["O", 0.8194, 0.872, 0.9718], ["O", 0.7338, 0.0036, 0.1948], ["O", 0.2593, 0.0463, 0.8332], ["Y", 0.869, 0.8486, 0.796], ["O", 0.9696, 0.6304, 0.8967], ["Y", 0.8402, 0.3108, 0.278], ["La", 0.6496, 0.6014, 0.5908], ["Y", 0.9215, 0.5501, 0.0651], ["O", 0.7773, 0.7564, 0.6257], ["Y", 0.3717, 0.392, 0.6198], ["O", 0.4919, 0.3119, 0.9946], ["O", 0.0482, 0.8914, 0.853], ["O", 0.0317, 0.6063, 0.2155], ["Y", 0.8757, 0.2962, 0.9113], ["O", 0.9042, 0.1687, 0.1924], ["O", 0.4739, 0.4985, 0.2281], ["La", 0.3798, 0.966, 0.2163], ["O", 0.765, 0.4298, 0.9987], ["O", 0.4376, 0.8275, 0.3578], ["O", 0.9001, 0.9846, 0.6788], ["Y", 0.882, 0.5675, 0.7394], ["Y", 0.6184, 0.4321, 0.8737], ["O", 0.2544, 0.3568, 0.2233], ["O", 0.2994, 0.2911, 0.7553], ["La", 0.3913, 0.6428, 0.7371], ["O", 0.7174, 0.2817, 0.7859], ["O", 0.2343, 0.9868, 0.3437], ["La", 0.3616, 0.4444, 0.0593], ["O", 0.4509, 0.5813, 0.5551], ["O", 0.2452, 0.7469, 0.669], ["Y", 0.6529, 0.5003, 0.1512], ["O", 0.1776, 0.0146, 0.5798], ["O", 0.0456, 0.9753, 0.1245], ["O", 0.1225, 0.784, 0.4512], ["La", 0.4198, 0.9288, 0.8021], ["O", 0.7067, 0.5925, 0.8016], ["O", 0.8867, 0.7863, 0.3298], ["O", 0.8045, 0.2392, 0.4516], ["O", 0.9809, 0.0058, 0.3974], ["La", 0.0777, 0.0798, 0.7373], ["O", 0.0118, 0.1531, 0.9357], ["Y", 0.1419, 0.626, 0.5511], ["O", 0.5146, 0.079, 0.9097], ["O", 0.4735, 0.3024, 0.4934], ["O", 0.4817, 0.1319, 0.2399], ["O", 0.2305, 0.509, 0.6731], ["Y", 0.8794, 0.0235, 0.0616], ["Y", 0.815, 0.0651, 0.3543], ["O", 0.7295, 0.9301, 0.439], ["La", 0.1231, 0.1308, 0.4313], ["Y", 0.9457, 0.3552, 0.5423], ["O", 0.2519, 0.5559, 0.4085], ["La", 0.6615, 0.7461, 0.9581], ["O", 0.0063, 0.3875, 0.0236], ["La", 0.4491, 0.3082, 0.3053], ["La", 0.3725, 0.7191, 0.035], ["O", 0.4837, 0.7555, 0.8711], ["O", 0.768, 0.1474, 0.9723], ["La", 0.6114, 0.1638, 0.0973], ["O", 0.0045, 0.7002, 0.675], ["O", 0.7856, 0.4641, 0.581], ["O", 0.5363, 0.5531, 0.0012], ["O", 0.5277, 0.4345, 0.7085], ["O", 0.6769, 0.9062, 0.7908], ["O", 0.0008, 0.5279, 0.4671], ["Y", 0.1739, 0.957, 0.9887], ["O", 0.4737, 0.8406, 0.6291], ["O", 0.6501, 0.3154, 0.2268], ["O", 0.7441, 0.6667, 0.1276], ["Y", 0.3533, 0.1901, 0.9102], ["Y", 0.6464, 0.9095, 0.6043], ["La", 0.936, 0.8537, 0.5237], ["O", 0.9582, 0.3971, 0.7531], ["Y", 0.1247, 0.47, 0.3083], ["O", 0.2444, 0.8343, 0.133], ["O", 0.0214, 0.3195, 0.3599], ["Y", 0.8673, 0.6088, 0.3514]]}, "structure_after_r2scan": {"lattice_angstrom": [[10.882, -0.113, -0.249], [-0.113, 12.106, -0.205], [-0.249, -0.205, 12.202]], "sites_fractional": [["La", 0.1388, 0.2127, 0.1288], ["O", 0.6306, 0.1254, 0.6232], ["La", 0.2562, 0.8784, 0.516], ["La", 0.1733, 0.4253, 0.8512], ["O", 0.8523, 0.4811, 0.2302], ["La", 0.6334, 0.3128, 0.6078], ["La", 0.4525, 0.641, 0.3967], ["O", 0.3114, 0.5443, 0.9465], ["O", 0.5601, 0.7648, 0.1143], ["Y", 0.6705, 0.1154, 0.8064], ["O", 0.1066, 0.2697, 0.5508], ["O", 0.3052, 0.0917, 0.0725], ["O", 0.2325, 0.3106, 0.9938], ["Y", 0.1123, 0.7178, 0.8082], ["O", 0.7035, 0.6443, 0.3559], ["La", 0.1101, 0.8159, 0.237], ["O", 0.2611, 0.8106, 0.9035], ["La", 0.6999, 0.8236, 0.2466], ["O", 0.787, 0.8827, 0.9603], ["O", 0.6968, 0.0069, 0.1792], ["O", 0.2326, 0.0394, 0.8266], ["Y", 0.8429, 0.906, 0.7943], ["O", 0.0273, 0.5749, 0.9055], ["Y", 0.8479, 0.306, 0.2229], ["La", 0.7485, 0.6379, 0.5959], ["Y", 0.9459, 0.5286, 0.0675], ["O", 0.7936, 0.8322, 0.619], ["Y", 0.2955, 0.3505, 0.6078], ["O", 0.4926, 0.3015, 0.9664], ["O", 0.0277, 0.8666, 0.8411], ["O", 0.0786, 0.6013, 0.2149], ["Y", 0.8946, 0.2596, 0.9261], ["O", 0.9098, 0.1307, 0.2323], ["O", 0.4778, 0.5134, 0.2535], ["La", 0.3862, 0.9717, 0.2431], ["O", 0.8119, 0.4444, 0.9462], ["O", 0.3825, 0.8145, 0.3618], ["O", 0.8745, 0.082, 0.7821], ["Y", 0.8828, 0.4911, 0.7811], ["Y", 0.6124, 0.42, 0.8811], ["O", 0.2817, 0.3428, 0.2362], ["O", 0.2571, 0.2617, 0.7543], ["La", 0.4292, 0.6095, 0.725], ["O", 0.7146, 0.2945, 0.7919], ["O", 0.2055, 0.9912, 0.3319], ["La", 0.3921, 0.4263, 0.0771], ["O", 0.539, 0.6479, 0.5721], ["O", 0.2463, 0.7366, 0.6637], ["Y", 0.6631, 0.5311, 0.1852], ["O", 0.1049, 0.0067, 0.5619], ["O", 0.028, 0.9163, 0.106], ["O", 0.083, 0.757, 0.4536], ["La", 0.4184, 0.9128, 0.8026], ["O", 0.7069, 0.5909, 0.7816], ["O", 0.9043, 0.8158, 0.3072], ["O", 0.7599, 0.2843, 0.4002], ["O", 0.8943, 0.0833, 0.4611], ["La", 0.0805, 0.1315, 0.715], ["O", 0.023, 0.1192, 0.9892], ["Y", 0.1291, 0.6132, 0.5596], ["O", 0.5011, 0.0768, 0.8979], ["O", 0.4458, 0.3135, 0.5021], ["O", 0.5205, 0.135, 0.2815], ["O", 0.2322, 0.5035, 0.6837], ["Y", 0.8686, 0.018, 0.0755], ["Y", 0.7347, 0.0987, 0.3448], ["O", 0.6898, 0.9375, 0.4128], ["La", 0.0751, 0.1327, 0.3998], ["Y", 0.93, 0.3571, 0.4912], ["O", 0.2717, 0.5345, 0.4453], ["La", 0.69, 0.7112, 0.959], ["O", 0.9797, 0.3432, 0.0839], ["La", 0.4847, 0.3173, 0.3239], ["La", 0.3773, 0.7138, 0.0273], ["O", 0.495, 0.7373, 0.8674], ["O", 0.7515, 0.1528, 0.9912], ["La", 0.5735, 0.1502, 0.082], ["O", 0.9766, 0.6289, 0.6805], ["O", 0.8068, 0.4433, 0.6043], ["O", 0.5691, 0.5374, 0.0212], ["O", 0.4895, 0.4223, 0.7226], ["O", 0.6393, 0.939, 0.7601], ["O", 0.9996, 0.5177, 0.4413], ["Y", 0.1593, 0.9522, 0.9777], ["O", 0.4281, 0.9275, 0.6148], ["O", 0.6396, 0.333, 0.1789], ["O", 0.8052, 0.6571, 0.122], ["Y", 0.3364, 0.1807, 0.9027], ["Y", 0.6174, 0.9503, 0.5829], ["La", 0.921, 0.8973, 0.4889], ["O", 0.9902, 0.3316, 0.7907], ["Y", 0.1506, 0.4607, 0.3152], ["O", 0.2733, 0.8545, 0.1256], ["O", 0.0277, 0.3158, 0.3301], ["Y", 0.9084, 0.6298, 0.3242]]}, "run_times": ["r²SCAN and HSE06 on the channel's crystal in our DFT code (8 atoms): 8 s on 16 vCPUs (Intel Xeon).", "melt, quench and vibrations of the glass with PET-MAD, 6 runs (95 atoms): 1,310 to 1,797 s each on 4 vCPUs (AMD EPYC).", "r²SCAN relaxation of the glass in our DFT code, 6 runs (95 atoms): 314 to 618 s each on 16 vCPUs (AMD EPYC, Intel Xeon).", "levels of the glass in our DFT code, once with HSE06 and twice with dielectric-dependent PBE0, 6 runs (95 atoms): 247 to 301 s each on 16 vCPUs (AMD EPYC).", "melt and quench of the insulator on the channel with PET-MAD, 10 runs (270 atoms): 1,211 to 9,970 s each on 16 vCPUs (AMD EPYC).", "r²SCAN relaxation of the stack in our DFT code, 10 runs (366 atoms): 231 to 517 s each on 16 vCPUs (AMD EPYC, Intel Xeon)."]}